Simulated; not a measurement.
{"formula": "Ta2VRu3", "space_group": "Cmmm", "property": "Bader charges", "method": {"name": "r²SCAN, with Bader's analysis of the density", "program": "our DFT code", "known_error": "In our tests on over 100 crystals, our DFT code's and VASP's mean charges of an element differed by 0.01 e in the median, and by about 0.3 e at most, in perchlorates, where our DFT code's match a calculation with all the electrons."}, "notes": ["Sites are numbered by element in the order of the structure's list, and are given only where an element's atoms differ by 0.05 e or more.", "A Bader charge is not an oxidation state: in a salt it's usually smaller, and in an alloy it also counts how the atoms share the space.", "Our own script averages the atoms' charges, and gives any maximum of the density on a bond between two like atoms of a non-metal or metalloid to those atoms.", "Electrons between the atoms, as in an electride, count as an atom's unless the density has a maximum there.", "The values leave out spin–orbit coupling.", "The remaining notes are on the crystal's structure and ground state.", "r²SCAN can give a metal moments that are too large, or that the real one lacks, and can choose the wrong order."], "caution": "The crystal's structure or ground state is in some doubt; see the notes after the results.", "values": {"mean_charges_e": {"Ta": 1.14, "V": 1.16, "Ru": -1.15}, "charges_of_unlike_sites_e": {"Ru1": -1.01, "Ru2": -1.22}, "mean_basin_volumes_Å3": {"Ta": 13.6, "V": 9.3, "Ru": 17.8}}, "structure": {"cell": {"a": 4.405, "b": 13.69, "c": 2.986}, "sites": [["Ta", "4i", 0, 0.3299, 0], ["V", "2a", 0, 0, 0], ["Ru", "2c", 0.5, 0, 0.5], ["Ru", "4j", 0, 0.1496, 0.5]], "relaxed_in": "r²SCAN", "starting_structure": "a calculated one from the Alexandria database"}, "ground_state": {"method": "r²SCAN", "program": "our DFT code", "energy_above_hull_meV_per_atom": 99, "magnetic_order": "antiferromagnetic", "kind_of_order_is_decided_in_this_method": false}, "notes_on_the_results": {"notes": ["The remaining notes are on the crystal's structure and ground state.", "The magnetic order is undecided, since the lowest states are too close to rank with confidence."]}, "run_times": {"this_property": ["Our DFT code, r²SCAN single point with Bader charges (12 atoms, 504 k-points, spin-polarised): 44 s on 16 vCPUs (Intel Xeon)."]}}